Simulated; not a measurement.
{"series": "Core levels after a step on amorphous InGaZnO₄ with 6.9 OH per nm²: first HfL₄ binds at O–H and loses L as HL; and in this step H₂O replaces the grafted group's L with OH, releasing HL", "what_changes": "the ligand L", "about": "These values are gathered from the members' own records, and the series may have further members that aren't given here. A pair of members is compared in the methods that have both. The methods disagree on it if two put it in opposite orders, each by more than any stated margin, and it's otherwise too close to tell if one is within that margin. Signs are counted likewise. A percentage is null where the mean size is within the margin. Agreement between methods doesn't show that they're right.", "quantities": [{"quantity": "Hf 4f7/2 binding energy from the clean face's vacuum level, in eV", "methods_and_checks": ["Plane-wave PAW DFT in VASP 6.6.1, as the difference of total energies with and without a core hole, corrected on a surface for the hole's periodic images. Each functional takes the same structure, which r²SCAN+rVV10 in our DFT code relaxed, mostly from a learned potential's proposal. Each element's binding energies are tied to one measured line, so the functionals' agreement on their size shows little, and it's their changes between members that test them. The runs have a frozen core, and on our test molecules r²SCAN's 2p shifts of Al, Si, P and S were on average 6 to 7% larger than all-electron PySCF's, by up to 0.6 eV, and some metals' were off by as large a share or more. A small shift whose initial- and final-state parts nearly cancel can be off by a larger one. A member with unlike atoms of an element gives the sort that its note names. Unless the quantity names an element, that atom can be of another element from one member to the next, as the one that binds comes first. Outside metals each face has its own zero, its vacuum level, so a change of binding energy between faces includes that of their potentials, and spectra wouldn't show it as it stands. Members can differ in their site and coverage, and their own records have the known errors."], "members": [{"member": "Cl", "note": "4f7/2 of Hf in Cl2HHfO, bonded to O and 2 Cl, and to 3 O of the surface; its own record has a doubt; its sort is unchecked against measurements", "r²SCAN": 21.12, "HSE06": 21.13, "PBEsol": 20.71}, {"member": "NEtMe", "note": "4f7/2 of Hf in C6H17HfN2O, bonded to O and 2 N, and to 3 O of the surface; its sort is unchecked against measurements", "r²SCAN": 20.42, "HSE06": 20.41, "PBEsol": 20.1}, {"member": "NMe₂", "note": "4f7/2 of Hf in C4H13HfN2O, bonded to O and 2 N, and to 2 O of the surface; its own record has a doubt; its sort is unchecked against measurements", "r²SCAN": 20.69, "HSE06": 20.72, "PBEsol": 20.32}], "agreement": {"margin": 0.1, "all methods": {"on_each_member's_sign": {"agree": 3, "disagree": 0}, "on_each_pair's_order": {"agree": 3, "disagree": 0}}, "HSE06 against r²SCAN": {"on_each_member's_sign": {"agree": 3, "disagree": 0}, "on_each_pair's_order": {"agree": 3, "disagree": 0}, "mean_difference": 0.01, "mean_absolute_difference_as_percent_of_the_mean_size": 0.1, "mean_absolute_difference_in_changes_between_members_as_percent_of_their_mean_size": 5.7}, "PBEsol against r²SCAN": {"on_each_member's_sign": {"agree": 3, "disagree": 0}, "on_each_pair's_order": {"agree": 3, "disagree": 0}, "mean_difference": -0.367, "mean_absolute_difference_as_percent_of_the_mean_size": 1.8, "mean_absolute_difference_in_changes_between_members_as_percent_of_their_mean_size": 12.9}}}, {"quantity": "O 1s binding energy from the clean face's vacuum level, in eV", "methods_and_checks": ["Plane-wave PAW DFT in VASP 6.6.1, as the difference of total energies with and without a core hole, corrected on a surface for the hole's periodic images. Each functional takes the same structure, which r²SCAN+rVV10 in our DFT code relaxed, mostly from a learned potential's proposal. Each element's binding energies are tied to one measured line, so the functionals' agreement on their size shows little, and it's their changes between members that test them. The runs have a frozen core, and on our test molecules r²SCAN's 2p shifts of Al, Si, P and S were on average 6 to 7% larger than all-electron PySCF's, by up to 0.6 eV, and some metals' were off by as large a share or more. A small shift whose initial- and final-state parts nearly cancel can be off by a larger one. A member with unlike atoms of an element gives the sort that its note names. Unless the quantity names an element, that atom can be of another element from one member to the next, as the one that binds comes first. Outside metals each face has its own zero, its vacuum level, so a change of binding energy between faces includes that of their potentials, and spectra wouldn't show it as it stands. Members can differ in their site and coverage, and their own records have the known errors."], "members": [{"member": "Cl", "note": "1s of O in Cl2HHfO, bonded to H and Hf, and to Ga of the surface; its own record has a doubt; its sort is unchecked against measurements", "r²SCAN": 535.88, "HSE06": 535.86, "PBEsol": 535.87}, {"member": "NEtMe", "note": "1s of O in C6H17HfN2O, bonded to H and Hf; its sort is unchecked against measurements", "r²SCAN": 535.91, "HSE06": 535.87, "PBEsol": 535.96}, {"member": "NMe₂", "note": "1s of O in C4H13HfN2O, bonded to H and Hf; its own record has a doubt; its sort is unchecked against measurements", "r²SCAN": 536.13, "HSE06": 536.14, "PBEsol": 536.09}], "agreement": {"margin": 0.1, "all methods": {"on_each_member's_sign": {"agree": 3, "disagree": 0}, "on_each_pair's_order": {"agree": 2, "disagree": 0, "too_close_to_tell": 1}}, "HSE06 against r²SCAN": {"on_each_member's_sign": {"agree": 3, "disagree": 0}, "on_each_pair's_order": {"agree": 2, "disagree": 0, "too_close_to_tell": 1}, "mean_difference": -0.0167, "mean_absolute_difference_as_percent_of_the_mean_size": 0.0, "mean_absolute_difference_in_changes_between_members_as_percent_of_their_mean_size": 20.0}, "PBEsol against r²SCAN": {"on_each_member's_sign": {"agree": 3, "disagree": 0}, "on_each_pair's_order": {"agree": 2, "disagree": 0, "too_close_to_tell": 1}, "mean_difference": 0.0, "mean_absolute_difference_as_percent_of_the_mean_size": 0.0, "mean_absolute_difference_in_changes_between_members_as_percent_of_their_mean_size": 36.0}}}, {"quantity": "shift from the substrate's own line, of a surface atom that the species has changed, in eV", "methods_and_checks": ["Plane-wave PAW DFT in VASP 6.6.1, as the difference of total energies with and without a core hole, corrected on a surface for the hole's periodic images. Each functional takes the same structure, which r²SCAN+rVV10 in our DFT code relaxed, mostly from a learned potential's proposal. Each element's binding energies are tied to one measured line, so the functionals' agreement on their size shows little, and it's their changes between members that test them. The runs have a frozen core, and on our test molecules r²SCAN's 2p shifts of Al, Si, P and S were on average 6 to 7% larger than all-electron PySCF's, by up to 0.6 eV, and some metals' were off by as large a share or more. A small shift whose initial- and final-state parts nearly cancel can be off by a larger one. A member with unlike atoms of an element gives the sort that its note names. Unless the quantity names an element, that atom can be of another element from one member to the next, as the one that binds comes first. Outside metals each face has its own zero, its vacuum level, so a change of binding energy between faces includes that of their potentials, and spectra wouldn't show it as it stands. Members can differ in their site and coverage, and their own records have the known errors."], "members": [{"member": "Cl", "note": "1s of surface O bonded to H and In, and to Hf of the species; its own record has a doubt; its sort is unchecked against measurements", "r²SCAN": 1.95, "HSE06": 1.98, "PBEsol": 1.8}, {"member": "NEtMe", "note": "1s of surface O bonded to Ga and In, and to Hf of the species; its sort is unchecked against measurements", "r²SCAN": 0.38, "HSE06": 0.41, "PBEsol": 0.41}, {"member": "NMe₂", "note": "1s of surface O bonded to Ga, and to Hf of the species; its own record has a doubt; its sort is unchecked against measurements", "r²SCAN": 0.54, "HSE06": 0.56, "PBEsol": 0.51}], "agreement": {"margin": 0.1, "all methods": {"on_each_member's_sign": {"agree": 3, "disagree": 0}, "on_each_pair's_order": {"agree": 2, "disagree": 0, "too_close_to_tell": 1}}, "HSE06 against r²SCAN": {"on_each_member's_sign": {"agree": 3, "disagree": 0}, "on_each_pair's_order": {"agree": 3, "disagree": 0}, "mean_difference": 0.0267, "mean_absolute_difference_as_percent_of_the_mean_size": 2.8, "mean_absolute_difference_in_changes_between_members_as_percent_of_their_mean_size": 0.6}, "PBEsol against r²SCAN": {"on_each_member's_sign": {"agree": 3, "disagree": 0}, "on_each_pair's_order": {"agree": 2, "disagree": 0, "too_close_to_tell": 1}, "mean_difference": -0.05, "mean_absolute_difference_as_percent_of_the_mean_size": 7.3, "mean_absolute_difference_in_changes_between_members_as_percent_of_their_mean_size": 11.5}}}, {"quantity": "N 1s binding energy from the clean face's vacuum level, in eV", "methods_and_checks": ["Plane-wave PAW DFT in VASP 6.6.1, as the difference of total energies with and without a core hole, corrected on a surface for the hole's periodic images. Each functional takes the same structure, which r²SCAN+rVV10 in our DFT code relaxed, mostly from a learned potential's proposal. Each element's binding energies are tied to one measured line, so the functionals' agreement on their size shows little, and it's their changes between members that test them. The runs have a frozen core, and on our test molecules r²SCAN's 2p shifts of Al, Si, P and S were on average 6 to 7% larger than all-electron PySCF's, by up to 0.6 eV, and some metals' were off by as large a share or more. A small shift whose initial- and final-state parts nearly cancel can be off by a larger one. A member with unlike atoms of an element gives the sort that its note names. Unless the quantity names an element, that atom can be of another element from one member to the next, as the one that binds comes first. Outside metals each face has its own zero, its vacuum level, so a change of binding energy between faces includes that of their potentials, and spectra wouldn't show it as it stands. Members can differ in their site and coverage, and their own records have the known errors."], "members": [{"member": "NEtMe", "note": "1s of N in C6H17HfN2O, bonded to 2 C and Hf, and to Ga of the surface; its sort is unchecked against measurements", "r²SCAN": 402.89, "HSE06": 402.99, "PBEsol": 403.07}, {"member": "NMe₂", "note": "1s of N in C4H13HfN2O, bonded to 2 C and Hf, and to Ga of the surface; its own record has a doubt; its sort is unchecked against measurements", "r²SCAN": 403.6, "HSE06": 403.76, "PBEsol": 403.72}], "agreement": {"margin": 0.1, "all methods": {"on_each_member's_sign": {"agree": 2, "disagree": 0}, "on_each_pair's_order": {"agree": 1, "disagree": 0}}, "HSE06 against r²SCAN": {"on_each_member's_sign": {"agree": 2, "disagree": 0}, "on_each_pair's_order": {"agree": 1, "disagree": 0}, "mean_difference": 0.13, "mean_absolute_difference_as_percent_of_the_mean_size": 0.0, "mean_absolute_difference_in_changes_between_members_as_percent_of_their_mean_size": 8.5}, "PBEsol against r²SCAN": {"on_each_member's_sign": {"agree": 2, "disagree": 0}, "on_each_pair's_order": {"agree": 1, "disagree": 0}, "mean_difference": 0.15, "mean_absolute_difference_as_percent_of_the_mean_size": 0.0, "mean_absolute_difference_in_changes_between_members_as_percent_of_their_mean_size": 8.5}}}, {"quantity": "C 1s binding energy from the clean face's vacuum level, in eV", "methods_and_checks": ["Plane-wave PAW DFT in VASP 6.6.1, as the difference of total energies with and without a core hole, corrected on a surface for the hole's periodic images. Each functional takes the same structure, which r²SCAN+rVV10 in our DFT code relaxed, mostly from a learned potential's proposal. Each element's binding energies are tied to one measured line, so the functionals' agreement on their size shows little, and it's their changes between members that test them. The runs have a frozen core, and on our test molecules r²SCAN's 2p shifts of Al, Si, P and S were on average 6 to 7% larger than all-electron PySCF's, by up to 0.6 eV, and some metals' were off by as large a share or more. A small shift whose initial- and final-state parts nearly cancel can be off by a larger one. A member with unlike atoms of an element gives the sort that its note names. Unless the quantity names an element, that atom can be of another element from one member to the next, as the one that binds comes first. Outside metals each face has its own zero, its vacuum level, so a change of binding energy between faces includes that of their potentials, and spectra wouldn't show it as it stands. Members can differ in their site and coverage, and their own records have the known errors."], "members": [{"member": "NEtMe", "note": "1s of C in C6H17HfN2O, bonded to 3 H and N; the mean of 1 at 289.79 and 1 at 289.99 in r²SCAN; its sort is unchecked against measurements", "r²SCAN": 289.89, "HSE06": 289.92, "PBEsol": 289.87}, {"member": "NMe₂", "note": "1s of C in C4H13HfN2O, bonded to 3 H and N; its own record has a doubt; its sort is unchecked against measurements", "r²SCAN": 290.57, "HSE06": 290.64, "PBEsol": 290.5}], "agreement": {"margin": 0.1, "all methods": {"on_each_member's_sign": {"agree": 2, "disagree": 0}, "on_each_pair's_order": {"agree": 1, "disagree": 0}}, "HSE06 against r²SCAN": {"on_each_member's_sign": {"agree": 2, "disagree": 0}, "on_each_pair's_order": {"agree": 1, "disagree": 0}, "mean_difference": 0.05, "mean_absolute_difference_as_percent_of_the_mean_size": 0.0, "mean_absolute_difference_in_changes_between_members_as_percent_of_their_mean_size": 5.9}, "PBEsol against r²SCAN": {"on_each_member's_sign": {"agree": 2, "disagree": 0}, "on_each_pair's_order": {"agree": 1, "disagree": 0}, "mean_difference": -0.045, "mean_absolute_difference_as_percent_of_the_mean_size": 0.0, "mean_absolute_difference_in_changes_between_members_as_percent_of_their_mean_size": 7.4}}}]}